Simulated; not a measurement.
{"formula": "AgCoPaO4", "space_group": "Imma", "property": "barrier to an ion's migration", "of": {"ion": "Ag", "charge": 1, "mechanism": "interstitial", "path": "the easiest"}, "method": {"name": "r²SCAN+U (U = 2.3 eV on Co) in a supercell, on paths from nudged elastic bands in the learned potential PET-OMat", "program": "The DFT code, with UPET 0.3.1 and ASE 3.30 for the paths", "known_error": "For insulators' own interstitials we have compared only four barriers with measurements, and plain r²SCAN was 0.2 to 0.4 eV too low for F in three fluorites, and 0.06 for Ag in AgBr; none of those tests was on a magnet."}, "notes": ["The barrier is the least energy, above the lowest form of one isolated interstitial, at which the hops that were found join into an endless path. The energy to make the interstitial, its binding to other defects, and zero-point motion are left out.", "The supercell has 56 atoms and repeats every 9.4 Å, with the crystal's lattice held. The interstitial is made by adding Ag⁺, against a uniform background charge, so no polaron goes with it.", "Each energy has its own size correction, for the strain between the defect and its periodic copies, which the potential finds in a cell of 280 atoms.", "Fixed settings of the search for hops, unless a run says otherwise: BFGS relaxes the defect's forms to 0.015 eV/Å or for 150 steps, whichever comes first. A band starts with 5 to 9 images between its ends, and has springs of 1 eV/Å² and the improved tangent. FIRE moves it to 0.3 eV/Å or for 25 steps, and then, with its top image climbing and looser limits for the others, to 0.04 eV/Å or for 80 steps. A band that passes a resting place is split there. A top image that hasn't settled is then moved on its own, by BFGS. A hop is given up if its ends relax to other places, if over 0.12 eV/Å is left on its top image, or if an atom jumps over 2.2 Å between images. In a larger cell BFGS relaxes each form and saddle to 0.01 eV/Å or for 110 steps, with a saddle kept from moving along its band. Any band still running 120 minutes into the search is stopped, and so is any relaxation at 180 minutes.", "Fixed settings of DFT's correction of a hop: it takes up to 10 quasi-Newton steps, which start from the potential's force constants and move no atom over 0.2 Å. They end once the next is predicted to change the energy by under 0.02 eV, or 0.06 after the last that is allowed, and that change is added. A saddle whose first forces reach 0.15 eV/Å (rms) is also tested by a step off it.", "The values leave out spin–orbit coupling.", "The remaining notes are on the crystal's structure and ground state.", "Few compounds of Pa have been made, so a missing competing phase is likelier than usual.", "In our tests on oxides, the gap in r²SCAN with a U missed measured ones by 0.5 eV on average, and was about as often too wide as too narrow.", "r²SCAN+U can choose the wrong magnetic order, or give one to a crystal that really has none."], "caution": "Some of these results are doubtful; see the notes after them.", "values": {"barrier_eV": 0.09, "path_crosses_the_crystal": "along b", "hops_calculated_in_DFT": [{"between": "form A and form B", "length_Å": 1.84, "saddle_above_the_lowest_form_eV": 0.09}], "energy_above_the_lowest_form_eV": {"form A": 0.0, "form B": 0.05}, "neighbours_of_the_ion_that_moves_farthest": {"at_the_limiting_saddle": "3 O at 2.08 to 2.31 Å and 1 Ag at 2.66 Å", "nearest_other_atom_there": "O at 2.99 Å", "nearest_O_there_had_they_not_moved": "1.93 to 2.24 Å"}, "size_correction_in_the_barrier_eV": -0.03, "by_the_learned_potential_alone": {"barrier_eV": 0.06, "energies_along_the_limiting_hop_without_size_correction_eV": [0.0, 0.02, 0.05, 0.08, 0.1, 0.1, 0.08], "limiting_hop_bows_by_Å": 0.0}}, "structure": {"cell": {"a": 6.079, "b": 7.135, "c": 9.083}, "sites": [["Ag", "4e", 0, 0.25, 0.6742], ["Co", "4c", 0.25, 0.25, 0.25], ["Pa", "4a", 0, 0, 0], ["O", "8h", 0, 0.0475, 0.2323], ["O", "8i", 0.2186, 0.25, 0.0074]], "relaxed_in": "r²SCAN+U (U = 2.3 eV on Co)", "starting_structure": "a calculated one from the Alexandria database"}, "ground_state": {"method": "r²SCAN+U", "program": "dft", "energy_above_hull_meV_per_atom": 156, "magnetic_order": "antiferromagnetic"}, "notes_on_the_results": {"notes": ["The potential's own values, the hops' lengths, the neighbours at the saddle and the size corrections come from structures that the learned potential PET-OMat relaxed and DFT didn't. The potential was trained on PBE, and has no notion of charge.", "As the potential relaxes it, without DFT, the interstitial can rest in several forms. Form A is a pair of Ag atoms 2.81 Å apart, in place of one on a site of Ag. Form B, which is 0.05 eV higher, is at (0.50, 0.00, 0.00), with 6 O at 2.42 to 2.50 Å and 2 Pa at 3.18 to 3.22 Å.", "For the lowest interstitial, the limiting saddle and the other form, DFT's energy is that of a structure which the potential relaxed and DFT didn't, since DFT's forces on it were already small.", "The supercell's net moment is 0.0 μB with the interstitial at rest, and 0.0 at the saddle. Each was started from one pattern of spins, and other states of the spins or orbitals, which weren't searched, could shift the barrier.", "On the potential's interstitial and saddle, r²SCAN+U found forces of 0.05 eV/Å (rms), so small that the energy to be gained by relaxing was only estimated.", "No barrier is given for all three directions, since the search in the learned potential failed to reach the saddle of a hop that may decide the barrier.", "To the potential this lattice is squeezed, with a mean pressure of 2.3 GPa, which can shift its own values. PET-OMat learned the oxides and fluorides of Co with a Hubbard U. PET-OMat takes no spins as input, and learned mostly from parallel ones.", "In the supercell the potential has 0.10 eV for the saddle that limits its own easiest path, and on the same structures, with no atom moved, a second potential, MACE-MPA-0, has 0.01 eV.", "The search follows a limited number of forms and hops, and can miss a lower path. Of 28 candidate hops, 20 were followed to a saddle, and 15 of those proved to be several hops in a row."]}, "run_times": {"this_property": ["The learned potential PET-OMat, relaxations and nudged elastic bands for an interstitial's hops (57 atoms, at least 20 paths, minima and saddles relaxed again with 281 atoms): 24 min on 16 vCPUs (AMD EPYC).", "The learned potential PET-OMat, finite-difference Hessian to precondition DFT's steps, 3 runs (57 atoms): 41 to 43 s each on 4 vCPUs (AMD EPYC), summing to 2.1 min.", "r²SCAN+U single point, 3 runs (57 atoms, 1 k-point, spin-polarised, charged cell): 2.2 to 2.4 min each on 4 vCPUs (AMD EPYC), summing to 6.9 min.", "Together these used 6.9 vCPU-hours."]}}